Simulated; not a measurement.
{"formula": "Bi3InS6", "space_group": "R3m", "property": "shifts of the vibrations at Γ with pressure", "method": {"name": "harmonic modes at Γ, from force constants by displacements in r²SCAN+rVV10, in cells with 2% less and more volume, with the shape and atoms relaxed", "program": "The DFT code, with our own scripts for the modes and their slopes", "known_error": "In our tests on 14 insulators without moments, half of 62 measured slopes, all under 10 cm⁻¹ per GPa, were met within 0.4, and nine in ten within 1.1."}, "notes": ["A Grüneisen parameter is −d ln ν/d ln V, and a slope is that times the frequency over the bulk modulus, both at zero pressure and 0 K.", "Under 50 cm⁻¹ neither a Grüneisen parameter nor a slope counts as a value, since a small error in the forces can change them much.", "In our tests, two codes' Grüneisen parameters differed by up to 0.15 for lines above 170 cm⁻¹, and mostly by up to 0.4 for those from 90 to 150, and none under 90 was compared. For a line near 90 cm⁻¹ that pressure softens fast, they were −5.9 and −4.4.", "Polar modes are taken at their transverse frequencies.", "The vibrations are calculated without spin–orbit coupling, which can shift them with such heavy atoms.", "The remaining notes are on the crystal's structure and ground state.", "The ground state's two gaps alone don't show whether spin–orbit coupling has inverted the bands.", "Without spin–orbit coupling, the gap in r²SCAN+rVV10 of a compound of Pb, Bi or Po can be far wider than the real one, as it is in PbTe and Bi₂Te₃.", "With spin–orbit coupling a gap in r²SCAN+rVV10 is usually too narrow, unless the bands are inverted, so it needn't be nearer the real one than the gap without."], "caution": "Some of these results are doubtful; see the notes after them.", "values": {"highest_mode_slope_cm-1_per_GPa": 4.8, "highest_mode_gruneisen_parameter": 0.53, "least_gruneisen_parameter_of_modes_from_50_cm-1": -0.06, "modes": [{"frequency_cm-1": 18, "symmetry": "E", "allowed_in": "Raman and infrared", "gruneisen_parameter": null, "slope_cm-1_per_GPa": null, "kinetic_energy_and_motion": "Bi 70%, S 17%"}, {"frequency_cm-1": 29, "symmetry": "A1", "allowed_in": "Raman and infrared", "gruneisen_parameter": null, "slope_cm-1_per_GPa": null, "kinetic_energy_and_motion": "Bi 66%, S 20%"}, {"frequency_cm-1": 40, "symmetry": "E", "allowed_in": "Raman and infrared", "gruneisen_parameter": null, "slope_cm-1_per_GPa": null, "kinetic_energy_and_motion": "Bi 58%, In 29%"}, {"frequency_cm-1": 43, "symmetry": "E", "allowed_in": "Raman and infrared", "gruneisen_parameter": null, "slope_cm-1_per_GPa": null, "kinetic_energy_and_motion": "Bi 65%, In 25%"}, {"frequency_cm-1": 82, "symmetry": "A1", "allowed_in": "Raman and infrared", "gruneisen_parameter": 0.7, "slope_cm-1_per_GPa": 1.8, "kinetic_energy_and_motion": "Bi 82%"}, {"frequency_cm-1": 93, "symmetry": "A1", "allowed_in": "Raman and infrared", "gruneisen_parameter": 1.2, "slope_cm-1_per_GPa": 3.7, "kinetic_energy_and_motion": "In 43%, Bi 37%, S 20%"}, {"frequency_cm-1": 101, "symmetry": "E", "allowed_in": "Raman and infrared", "gruneisen_parameter": 2.7, "slope_cm-1_per_GPa": 8.9, "kinetic_energy_and_motion": "S 84%; stretches Bi–S"}, {"frequency_cm-1": 122, "symmetry": "E", "allowed_in": "Raman and infrared", "gruneisen_parameter": 2.1, "slope_cm-1_per_GPa": 8.5, "kinetic_energy_and_motion": "S 85%; stretches Bi–S"}, {"frequency_cm-1": 207, "symmetry": "E", "allowed_in": "Raman and infrared", "gruneisen_parameter": 0.64, "slope_cm-1_per_GPa": 4.3, "kinetic_energy_and_motion": "S 93%; stretches Bi–S"}, {"frequency_cm-1": 220, "symmetry": "E", "allowed_in": "Raman and infrared", "gruneisen_parameter": 0.54, "slope_cm-1_per_GPa": 3.9, "kinetic_energy_and_motion": "S 97%; stretches Bi–S"}, {"frequency_cm-1": 223, "symmetry": "E", "allowed_in": "Raman and infrared", "gruneisen_parameter": 0.68, "slope_cm-1_per_GPa": 5.0, "kinetic_energy_and_motion": "S 98%; stretches Bi–S"}, {"frequency_cm-1": 232, "symmetry": "A1", "allowed_in": "Raman and infrared", "gruneisen_parameter": -0.06, "slope_cm-1_per_GPa": -0.5, "kinetic_energy_and_motion": "S 80%; stretches Bi–S"}, {"frequency_cm-1": 242, "symmetry": "E", "allowed_in": "Raman and infrared", "gruneisen_parameter": 0.8, "slope_cm-1_per_GPa": 6.3, "kinetic_energy_and_motion": "S 82%, In 18%; stretches In–S"}, {"frequency_cm-1": 263, "symmetry": "A1", "allowed_in": "Raman and infrared", "gruneisen_parameter": 0.4, "slope_cm-1_per_GPa": 3.4, "kinetic_energy_and_motion": "S 97%; stretches Bi–S"}, {"frequency_cm-1": 266, "symmetry": "A1", "allowed_in": "Raman and infrared", "gruneisen_parameter": 0.44, "slope_cm-1_per_GPa": 3.8, "kinetic_energy_and_motion": "S 96%; stretches Bi–S"}, {"frequency_cm-1": 271, "symmetry": "A1", "allowed_in": "Raman and infrared", "gruneisen_parameter": 0.38, "slope_cm-1_per_GPa": 3.3, "kinetic_energy_and_motion": "S 83%"}, {"frequency_cm-1": 275, "symmetry": "A1", "allowed_in": "Raman and infrared", "gruneisen_parameter": 0.51, "slope_cm-1_per_GPa": 4.5, "kinetic_energy_and_motion": "S 84%; stretches Bi–S"}, {"frequency_cm-1": 278, "symmetry": "A1", "allowed_in": "Raman and infrared", "gruneisen_parameter": 0.53, "slope_cm-1_per_GPa": 4.8, "kinetic_energy_and_motion": "S 86%; stretches Bi–S"}], "bulk_modulus_GPa": 31, "percent_change_of_axes_for_1_percent_of_volume": {"a": 0.12, "c": 0.75}}, "structure": {"cell": {"a": 3.96, "c": 55.661}, "sites": [["Bi", "3a", 0, 0, 0], ["Bi", "3a", 0, 0, 0.1031], ["Bi", "3a", 0, 0, 0.5041], ["In", "3a", 0, 0, 0.6022], ["S", "3a", 0, 0, 0.197], ["S", "3a", 0, 0, 0.2993], ["S", "3a", 0, 0, 0.41], ["S", "3a", 0, 0, 0.6927], ["S", "3a", 0, 0, 0.8034], ["S", "3a", 0, 0, 0.915]], "relaxed_in": "r²SCAN+rVV10", "starting_structure": "a calculated one, made by putting other elements into a structure from the Materials Project or the Crystallography Open Database and relaxing it with the learned potential PET-OMat"}, "ground_state": {"method": "r²SCAN+rVV10", "program": "dft", "energy_above_hull_meV_per_atom": 42, "magnetic_order": "none"}, "notes_on_the_results": {"notes": ["The lowest frequency is too near zero to tell whether the crystal would distort, since for such a vibration a real one under 20 cm⁻¹ can't be told from an imaginary one.", "A separate calculation of its harmonic spectrum, by frozen waves, found no imaginary mode at its own wavevectors.", "The remaining notes are on the crystal's structure and ground state.", "The crystal's relaxation moved far from the starting structure."]}, "run_times": {"this_property": ["r²SCAN+rVV10 relaxation in a fixed cell, 5 runs (10 atoms, 196 k-points): from 10 s (3 steps) to 15 s (5 steps) on 16 vCPUs (AMD EPYC), summing to 59 s.", "r²SCAN+rVV10 finite-difference Γ-point phonons with their ground state, 4 runs (10 atoms): from 71 s (121 k-points) to 2.5 min (400 k-points) on 16 vCPUs (AMD EPYC), summing to 7.7 min.", "Together these used 2.3 vCPU-hours."]}}